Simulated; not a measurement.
{"series": "one dangling bond's passivants (at H163, a dangling bond on N, backed by three Ga) in a stack of Si₃N₄ on the polar faces of GaN, by the passivant", "what_changes": "the passivant", "about": "These values are gathered from the members' own records, and the series may have further members that aren't given here. A pair of members is compared in the methods that have both. The methods disagree on it if two put it in opposite orders, each by more than any stated margin, and it's otherwise too close to tell if one is within that margin. Signs are counted likewise. A percentage is null where the mean size is within the margin. Agreement between methods doesn't show that they're right.", "quantities": [{"quantity": "the binding energy against the free atoms or radicals, in eV, with the Fermi level at mid-gap in GaN", "methods_and_checks": ["Plane-wave PAW DFT, with waves that fade out about a cutoff of 510 eV and end at 561, the one k-point (¼, ¼, ¼) and 0.01 eV of Gaussian smearing. The meta-GGA r²SCAN and the screened hybrid HSE06 each relaxed all the atoms, at a fixed lattice. The learned potential PET-MAD proposed the forms. Each defect is in its lowest held charge, and a group such as OH is whole unless a note says otherwise. A layer's band edges are calculated apart, in the same functional on a k-mesh, and lined up by the potential at its inner atoms. They are the bulk material's, and lack a thin layer's confinement, though a monolayer's are those of the lone sheet. A crystal's have r²SCAN's shift from spin–orbit coupling, which nothing else has, and a glass's lie in the tails of its bands. Against 10 measured activation energies of H₂'s reaction with dangling bonds and of the H's loss, with zero-point terms, HSE06 was 0.35 eV off on average (16% of their size). That missed our marks, but beat predicting no change between like cases. The others' mean misses were: HISS 0.36 eV (17%), r²SCAN 0.39 eV (18%). At the Si and Ge of a channel, its barriers counted from H₂ in the gas were on average 0.33 eV too low (21%), and its energies to free an H atom 0.48 eV too high (18%). Some of the measured barriers count from H₂ dissolved in the oxide, which could move that first error by 0.1 eV (6%) either way. Those are all in Si, SiGe, SiC or SiO₂, and no other material's, passivant's or step's energy was checked. r²SCAN's anharmonic X–H stretches were on average 2.6% from 12 measured ones, some of them on free surfaces. That failed our check, as it did no better between like cases than predicting no change. Against 10 measured levels of dangling bonds at Si and SiC under SiO₂, HSE06 was 0.58 eV off on average (28% of the gap). That failed our check, as it did no better between like cases than predicting no change. On Si its +1/0 levels were on average 0.31 eV too low (28%), and its 0/−1 levels 0.13 eV too high (12%). On SiC those of a C adatom over a second-layer C, which may not be the measured centre, were 2.01 eV too high (62%). On the hollow site, which was tried afterwards, its +1/0 level was 0.43 eV too low (13%), and its 0/−1 level 0.92 eV too high (28%). Against 46 measured levels of main-group defects in bulk crystals, placed in the middle of such stacks' channels, HSE06 gave a value for 43, and was 0.13 eV off on average (7% of the gap). That missed our marks, but beat predicting no change between like cases. Against 24 measured levels of transition metals placed likewise, HSE06 was 0.18 eV off on average (13% of the gap). That passed our check. Against 9 measured levels in insulators, which are less surely assigned, HSE06 gave a value for 7, and was 0.54 eV off on average (8% of the insulator's calculated gap), mostly too low. That missed our marks, but beat predicting no change between like cases. Against 36 measured valence offsets at insulators, HSE06 was 0.73 eV off on average (36% of their size), mostly too low. That missed our marks, but beat predicting no change between like cases. HSE06's isotropic hyperfine couplings were a median of 22% from 9 measured ones. That missed our marks, but beat predicting no change between like cases. For Si₃N₄ on the polar faces of GaN, the HSE06 barrier for holes from amorphous Si₃N₄ into GaN, at its (0001) face, is 0.10 eV (23%) over the median of 4 laboratories' measurements, which span 1.6 eV. For Si₃N₄ on the polar faces of GaN, the HSE06 barrier for holes from GaN into amorphous Si₃N₄, at its (000-1) face, is 0.51 eV (11% of the latter layer's calculated gap) under the median of 2 laboratories' measurements. At the nitride's K centre (a dangling bond on Si with three N behind it), HSE06 had the neutral's spin on that Si, as measured, at 6 of 6 sites, and the measured negative U at 2 of 6 sites (with no value at 1). The mean of its two levels was 1.22 eV too low (27% of the gap). This is no independent check. "], "members": [{"member": "F", "note": "At mid-gap HSE06 has the charge −1 when bare, and 0 with the passivant. The stack was built round an H atom at this site, so a larger passivant may have less room than one that was there as the insulator grew. In HSE06's charge −1 the passivant has left the defect's own atoms, and bonds to Ga24 and Si196. In HSE06's charge −2 the passivant has left the defect's own atoms, and bonds to Ga24 and Si196. With the passivant: In HSE06's charge −1 and −2 every held start rebonded, so that the defect left the site at which it was made, or spread into the glass. A level to a charge that stayed includes that rearrangement, which needn't be undone when the carrier returns.", "HSE06": 2.26, "HISS": 2.35, "r²SCAN": 2.39}, {"member": "H", "note": "At mid-gap HSE06 has the charge −1 when bare, and 0 with the passivant.", "HSE06": 4.67, "HISS": 4.72, "r²SCAN": 4.51}], "agreement": {"margin": 0.05, "all methods": {"on_each_member's_sign": {"agree": 2, "disagree": 0}, "on_each_pair's_order": {"agree": 1, "disagree": 0}}, "HISS against HSE06": {"on_each_member's_sign": {"agree": 2, "disagree": 0}, "on_each_pair's_order": {"agree": 1, "disagree": 0}, "mean_difference": 0.07, "mean_absolute_difference_as_percent_of_the_mean_size": 2.0, "mean_absolute_difference_in_changes_between_members_as_percent_of_their_mean_size": 1.7}, "r²SCAN against HSE06": {"on_each_member's_sign": {"agree": 2, "disagree": 0}, "on_each_pair's_order": {"agree": 1, "disagree": 0}, "mean_difference": -0.015, "mean_absolute_difference_as_percent_of_the_mean_size": 4.2, "mean_absolute_difference_in_changes_between_members_as_percent_of_their_mean_size": 12.0}}}, {"quantity": "the energy that passivation takes up, in eV, with atoms exchanged with their elements and the Fermi level at mid-gap in GaN", "methods_and_checks": ["Plane-wave PAW DFT, with waves that fade out about a cutoff of 510 eV and end at 561, the one k-point (¼, ¼, ¼) and 0.01 eV of Gaussian smearing. The meta-GGA r²SCAN and the screened hybrid HSE06 each relaxed all the atoms, at a fixed lattice. The learned potential PET-MAD proposed the forms. Each defect is in its lowest held charge, and a group such as OH is whole unless a note says otherwise. A layer's band edges are calculated apart, in the same functional on a k-mesh, and lined up by the potential at its inner atoms. They are the bulk material's, and lack a thin layer's confinement, though a monolayer's are those of the lone sheet. A crystal's have r²SCAN's shift from spin–orbit coupling, which nothing else has, and a glass's lie in the tails of its bands. Against 10 measured activation energies of H₂'s reaction with dangling bonds and of the H's loss, with zero-point terms, HSE06 was 0.35 eV off on average (16% of their size). That missed our marks, but beat predicting no change between like cases. The others' mean misses were: HISS 0.36 eV (17%), r²SCAN 0.39 eV (18%). At the Si and Ge of a channel, its barriers counted from H₂ in the gas were on average 0.33 eV too low (21%), and its energies to free an H atom 0.48 eV too high (18%). Some of the measured barriers count from H₂ dissolved in the oxide, which could move that first error by 0.1 eV (6%) either way. Those are all in Si, SiGe, SiC or SiO₂, and no other material's, passivant's or step's energy was checked. r²SCAN's anharmonic X–H stretches were on average 2.6% from 12 measured ones, some of them on free surfaces. That failed our check, as it did no better between like cases than predicting no change. Against 10 measured levels of dangling bonds at Si and SiC under SiO₂, HSE06 was 0.58 eV off on average (28% of the gap). That failed our check, as it did no better between like cases than predicting no change. On Si its +1/0 levels were on average 0.31 eV too low (28%), and its 0/−1 levels 0.13 eV too high (12%). On SiC those of a C adatom over a second-layer C, which may not be the measured centre, were 2.01 eV too high (62%). On the hollow site, which was tried afterwards, its +1/0 level was 0.43 eV too low (13%), and its 0/−1 level 0.92 eV too high (28%). Against 46 measured levels of main-group defects in bulk crystals, placed in the middle of such stacks' channels, HSE06 gave a value for 43, and was 0.13 eV off on average (7% of the gap). That missed our marks, but beat predicting no change between like cases. Against 24 measured levels of transition metals placed likewise, HSE06 was 0.18 eV off on average (13% of the gap). That passed our check. Against 9 measured levels in insulators, which are less surely assigned, HSE06 gave a value for 7, and was 0.54 eV off on average (8% of the insulator's calculated gap), mostly too low. That missed our marks, but beat predicting no change between like cases. Against 36 measured valence offsets at insulators, HSE06 was 0.73 eV off on average (36% of their size), mostly too low. That missed our marks, but beat predicting no change between like cases. HSE06's isotropic hyperfine couplings were a median of 22% from 9 measured ones. That missed our marks, but beat predicting no change between like cases. For Si₃N₄ on the polar faces of GaN, the HSE06 barrier for holes from amorphous Si₃N₄ into GaN, at its (0001) face, is 0.10 eV (23%) over the median of 4 laboratories' measurements, which span 1.6 eV. For Si₃N₄ on the polar faces of GaN, the HSE06 barrier for holes from GaN into amorphous Si₃N₄, at its (000-1) face, is 0.51 eV (11% of the latter layer's calculated gap) under the median of 2 laboratories' measurements. At the nitride's K centre (a dangling bond on Si with three N behind it), HSE06 had the neutral's spin on that Si, as measured, at 6 of 6 sites, and the measured negative U at 2 of 6 sites (with no value at 1). The mean of its two levels was 1.22 eV too low (27% of the gap). This is no independent check. "], "members": [{"member": "F", "note": "At mid-gap HSE06 has the charge −1 when bare, and 0 with the passivant. The stack was built round an H atom at this site, so a larger passivant may have less room than one that was there as the insulator grew. In HSE06's charge −1 the passivant has left the defect's own atoms, and bonds to Ga24 and Si196. In HSE06's charge −2 the passivant has left the defect's own atoms, and bonds to Ga24 and Si196. With the passivant: In HSE06's charge −1 and −2 every held start rebonded, so that the defect left the site at which it was made, or spread into the glass. A level to a charge that stayed includes that rearrangement, which needn't be undone when the carrier returns.", "HSE06": -1.49, "HISS": -1.7, "r²SCAN": -1.53}, {"member": "H", "note": "At mid-gap HSE06 has the charge −1 when bare, and 0 with the passivant.", "HSE06": -2.4, "HISS": -2.46, "r²SCAN": -2.18}], "agreement": {"margin": 0.05, "all methods": {"on_each_member's_sign": {"agree": 2, "disagree": 0}, "on_each_pair's_order": {"agree": 1, "disagree": 0}}, "HISS against HSE06": {"on_each_member's_sign": {"agree": 2, "disagree": 0}, "on_each_pair's_order": {"agree": 1, "disagree": 0}, "mean_difference": -0.135, "mean_absolute_difference_as_percent_of_the_mean_size": 6.9, "mean_absolute_difference_in_changes_between_members_as_percent_of_their_mean_size": 16.5}, "r²SCAN against HSE06": {"on_each_member's_sign": {"agree": 2, "disagree": 0}, "on_each_pair's_order": {"agree": 1, "disagree": 0}, "mean_difference": 0.09, "mean_absolute_difference_as_percent_of_the_mean_size": 6.7, "mean_absolute_difference_in_changes_between_members_as_percent_of_their_mean_size": 28.6}}}]}